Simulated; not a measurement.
{"formula": "La5AgAu4", "space_group": "P4/mmm", "property": "electric field gradients and quadrupole couplings", "method": {"name": "r²SCAN", "program": "dft", "known_error": "These runs use's own PAW data, which differ from the ground state's."}, "notes": ["The gradients are for atoms at rest. Vzz is the tensor's principal value of largest size. A coupling is the size of eQVzz/h, for the isotope's tabulated quadrupole moment Q (Stone, IAEA, INDC(NDS)-0833, 2021). A site's number counts its element's sites in the structure's order.", "Spin–orbit coupling is left out, which can move the gradients at and beside Au. In our tests it moved some heavy elements' by next to nothing, and Bi's in Bi₂Se₃ by over half.", "At La1, La2, La3 and Ag, a coarser mesh of k-points may change the gradient by up to a quarter, or by 0.04 × 10²¹ V/m² where it is small."], "caution": "Some of these results are doubtful; see the notes after them.", "values": {"sites": {"La1": {"Vzz_1e21_V_per_m2": -0.18, "asymmetry": 0.0, "isotope": "139La", "quadrupole_coupling_size_MHz": 0.876, "highest_NQR_line_MHz": 0.188}, "La2": {"Vzz_1e21_V_per_m2": 0.23, "asymmetry": 0.0, "isotope": "139La", "quadrupole_coupling_size_MHz": 1.14, "highest_NQR_line_MHz": 0.243}, "La3": {"Vzz_1e21_V_per_m2": -0.74, "asymmetry": 0.0, "isotope": "139La", "quadrupole_coupling_size_MHz": 3.67, "highest_NQR_line_MHz": 0.786}, "Ag": {"Vzz_1e21_V_per_m2": 1.19, "asymmetry": 0.0}, "Au1": {"Vzz_1e21_V_per_m2": 0.75, "asymmetry": 0.0, "Vzz_axis": "along c", "isotope": "197Au", "quadrupole_coupling_size_MHz": 9.95, "highest_NQR_line_MHz": 4.98}, "Au2": {"Vzz_1e21_V_per_m2": -2.47, "asymmetry": 0.0, "Vzz_axis": "along c", "isotope": "197Au", "quadrupole_coupling_size_MHz": 32.7, "highest_NQR_line_MHz": 16.3}}}, "structure": {"cell": {"a": 3.775, "c": 18.975}, "sites": [["La", "1a", 0, 0, 0], ["La", "2g", 0, 0, 0.1988], ["La", "2g", 0, 0, 0.3964], ["Ag", "1d", 0.5, 0.5, 0.5], ["Au", "2h", 0.5, 0.5, 0.0997], ["Au", "2h", 0.5, 0.5, 0.3006]], "relaxed_in": "r²SCAN", "starting_structure": "a calculated one from the Alexandria database"}, "ground_state": {"method": "r²SCAN", "program": "dft", "energy_above_hull_meV_per_atom": 51, "magnetic_order": "none"}, "notes_on_the_results": {"notes": ["At Au1, a coarser mesh of k-points changes the gradient by 17%.", "At Au2, a coarser mesh of k-points changes the gradient by 7%.", "By Löwdin's projections in the DFT code, Au1's d orbitals hold 9.60 electrons, and dxy + dx²−y² − (dxz + dyz)/2 − dz² is 0.00, with z along the axis of Vzz; Au2's d orbitals hold 9.59 electrons, and dxy + dx²−y² − (dxz + dyz)/2 − dz² is 0.00, with z along the axis of Vzz. These counts move charge from anions to cations, so they compare only between sites with like neighbours, and to about 0.03 electron. A positive imbalance makes Vzz more positive, but uneven p orbitals, which aren't counted, often outweigh it.", "The gradient at Au1 and Au2 is less sure than the known error says. Those of linear gold(I) were 11 to 38% too small, and those of square-planar gold(III) up to 1.9 mm/s off, most of all where the measured one is near zero."]}, "run_times": {"this_property": ["r²SCAN single point with electric field gradients (10 atoms, 1,350 k-points): 3.1 min on 4 vCPUs (Intel Xeon).", "r²SCAN single point with electric field gradients on a coarser k-mesh as a check (10 atoms, 676 k-points): 43 s on 4 vCPUs (Intel Xeon).", "r²SCAN single point (10 atoms, 324 k-points): 36 s on 4 vCPUs (AMD EPYC).", "Together these used 18 vCPU-minutes."]}}